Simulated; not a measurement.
{"formula": "FeNiRhIr", "space_group": "Pmm2", "property": "magnetic moments under pressure", "method": {"name": "r²SCAN, from cells of slightly less and more volume with the shape and atoms relaxed, at 0 K", "program": "dft", "known_error": "In our tests of r²SCAN on three strongly magnetic metals, the net moment's fall with pressure was within 12% of the measured one in two of them, but three times too small in YFe₂, and in 29 crystals whose d ln m/d ln V was 1 or more, another meta-GGA found no magnetic order in half, and typically differed by a factor of two in the rest."}, "notes": ["The values leave out spin–orbit coupling.", "The remaining notes are on the crystal's structure and ground state.", "r²SCAN puts the magnetic metals Cr, Fe and Co too low in energy beside many of their compounds, so one that has been made can seem unstable, most of all where that element is among its competing phases.", "r²SCAN can give a metal moments that are too large, or that the real one lacks, and can choose the wrong order."], "structure": {"cell": {"a": 2.728, "b": 3.462, "c": 5.408}, "sites": [["Fe", "1a", 0, 0, 0], ["Ni", "1a", 0, 0, 0.4968], ["Rh", "1d", 0.5, 0.5, 0.7455], ["Ir", "1d", 0.5, 0.5, 0.2504]], "relaxed_in": "r²SCAN", "starting_structure": "a calculated one from the Alexandria database"}, "values": {"log_moment_slope_with_log_volume": 0.95, "hydrostatic_bulk_modulus_GPa": 242}, "ground_state": {"method": "r²SCAN", "program": "dft", "energy_above_hull_meV_per_atom": 54, "magnetic_order": "antiferromagnetic"}, "notes_on_the_results": {"notes": ["With 2% less and more volume (steps of 0.02 in ln V), and the shape and atoms relaxed, in the same magnetic order, the pressure changes by +5.07 and −4.60 GPa, which is a bulk modulus of 242 GPa. Each 1% of volume changes a by 0.37%, b by 0.28% and c by 0.34%.", "The integral of the spin density's size, which is 1.16 μB per atom, changes by −1.94% when squeezed and by +1.85% when stretched, so d ln m/d ln V is 0.95."]}, "run_times": {"this_property": ["r²SCAN relaxation in a fixed cell, 8 runs (8 atoms, 882 k-points, spin-polarised): from 24 s (1 step) to 77 s (4 steps) on 16 vCPUs, summing to 6.1 min."]}}